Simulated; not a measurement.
{"formula": "PuHIBr", "space_group": "R3m", "property": "magnetic ordering temperature, exchange couplings and magnons", "method": {"name": "r²SCAN+rVV10 fit to collinear orders' energies, with a classical Monte Carlo", "program": "The DFT code and UppASD 6.0.2", "known_error": "Our tests had too few crystals with such spins to give its error."}, "notes": ["These values belong to the calculated collinear order, which may well not be the real one, and another order would have others.", "The couplings are from the energies of collinear orders, with the relaxed crystal held. 14 runs were made, in cells of up to 16 atoms. The k-meshes have 48 to 120 points. The order's distortion, which is averaged out of the structure, is left out of these runs too. It lowers the calculated order, so the model can understate that order's stability and its ordering temperature.", "The Curie–Weiss temperature is much rougher than an ordering temperature, and can have the wrong sign where couplings compete.", "With the same couplings, quantum spins S would have mean-field and Curie–Weiss temperatures (S + 1)/S times as large as these classical ones.", "The remaining notes are on the crystal's structure and ground state.", "A partly filled 5f shell has several states in r²SCAN, and a calculation can end in one that is up to 0.1 eV per atom above the lowest, with another gap and another ranking of the magnetic orders.", "r²SCAN puts the filled 5f levels of plutonium too high and the empty ones too low, so the real gap may be much wider than r²SCAN's, as it was by 1.5 to 2 eV in our tests of three dioxides. Spin–orbit coupling, which is left out, splits the 5f bands of plutonium, and may change the band gap markedly.", "r²SCAN+rVV10 can choose the wrong magnetic order, or give one to a crystal that really has none."], "caution": "Some of these results are doubtful; see the notes after them.", "values": {"neel_temperature_K": null}, "structure": {"cell": {"a": 4.004, "c": 22.112}, "sites": [["Pu", "3a", 0, 0, 0], ["H", "3a", 0, 0, 0.3315], ["I", "3a", 0, 0, 0.5681], ["Br", "3a", 0, 0, 0.7527]], "relaxed_in": "r²SCAN+rVV10", "starting_structure": "a calculated one from the Alexandria database"}, "ground_state": {"method": "r²SCAN+rVV10", "program": "dft", "energy_above_hull_meV_per_atom": 3, "magnetic_order": "antiferromagnetic"}, "notes_on_the_results": {"notes": ["The fit is too poor for any of the figures below to be given as a value. Such a misfit comes from couplings of more than two spins, from orbitals that are filled differently in different orders, or from longer couplings than could be fitted.", "They are fitted to E = −Σ J e·e over pairs of unit vectors, so a positive J favours parallel spins. There are 4 couplings, out to 8.0 Å, which take in those of longer bonds. Of the couplings, 1 is too small to tell from none, and taken as none. The fit misses the energies by 3.7 meV per spin, where those energies span 31 meV per spin. The spins are Pu 5.0 μB, by the orders' net moments. Spin–orbit coupling is left out, and the functional describes the f moments of Pu badly, so what follows may be far from the truth.", "The chief couplings in meV, each with the first atom's number of such neighbours and how their spins lie: Pu–Pu +5.41 (6 at 6.93 Å, 67% opposed), −1.89 (6 at 7.72 Å, 67% opposed), −2.78 (6 at 8.01 Å, parallel).", "All of one atom's couplings add up to: Pu −23.7 meV. In such a sum each counts as positive where it favours this order. In the model, parallel spins lie 14 meV per spin below this order, with the structure held.", "Cooled in UppASD, the model ends in a spiral or canted state, 32 meV per spin below this order. In that state the Pu–Pu pairs at 6.93 Å that are opposed in this order have a mean cosine of +1.00, and the Pu–Pu pairs at 8.01 Å that are parallel in this order have a mean cosine of −0.50.", "In a classical Monte Carlo (UppASD) the cooled state orders at 96 K, against 158 K in mean field. That state isn't the collinear order that was calculated. In one direction its order has next to no stiffness, since its layers or chains are hardly coupled or since couplings cancel, and a lone layer or chain of such spins never quite orders. So the Monte Carlo's figure is only an estimate: the temperature at which the order spreads across the finite sample that was simulated, or across one of its layers. Whether and where the real crystal orders would depend on its anisotropy and on quantum fluctuations, which are left out. The Curie–Weiss temperature is +17 K for these classical spins.", "The remaining notes are on the crystal's structure and ground state.", "The ground state's moments on plutonium are the spins alone, without the orbital moments that spin–orbit coupling brings. The real moments on plutonium, and their order, may be quite different, or they may vanish.", "In its magnetic order, a distortion strains the crystal by up to 0.2% and shifts atoms by up to 0.01 Å, which is averaged out in the structure that is given."]}, "run_times": {"this_property": ["r²SCAN+rVV10 single point, 4 runs (8 atoms, spin-polarised): from 1.9 min (98 k-points) to 7.5 min (96 k-points) on 4 vCPUs (Intel Xeon), summing to 16 min.", "r²SCAN+rVV10 single point, 10 runs (spin-polarised): from 48 s (8 atoms, 120 k-points) to 5.1 min (16 atoms, 48 k-points) on 16 vCPUs, summing to 31 min.", "UppASD, classical Heisenberg Monte Carlo temperature scan with the model's ground state (2 spins and 18 couplings per cell, supercells of some thousands of spins): 54 s on 16 vCPUs (AMD EPYC).", "Together these used 9.7 vCPU-hours."]}}